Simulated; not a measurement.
{"material": "amorphous Ge₁₁Te₇₁Se₁₈", "family": "infrared chalcogenide glasses", "design": {"base": "Te", "second": "Se", "second_percent": 18, "third": "Ge", "third_percent": 11, "fourth": null, "fourth_percent": 0}, "nominal_atomic_percent": {"Ge": 11.0, "Se": 18.0, "Te": 71.0}, "method": "One cell of this glass, which learned potentials quenched from the melt and DFT then relaxed. One cell's values scatter about the glass's. The melts were cooled under a load, which was chosen to bring six trial glasses near their measured densities. So fast a quench leaves more disorder than a real glass has, and the composition may really crystallise or unmix. VASP then calculated the cells in r²SCAN+rVV10 at one k-point, without spin. A cell counts as relaxed if no force is over 0.15 eV/Å. A learned potential proposes how the ions follow a strain or a field, and directions in which it slides are pinned. That can leave one cell's modulus a fifth too high. The moduli are Voigt's averages, an upper bound. Neighbours are counted within 0.4 Å of the sum of their covalent radii but not across four-membered rings, and their means are over the atoms. The mean bond length averages each kind of bond's median. The formation energy is from the elements' crystals and molecules, whose runs had their own cutoff and k-meshes, with no correction. The electrons' responses are plain r²SCAN's. The spectrum is of independent electrons on a finer mesh, with the empty bands raised by HSE06's shift. Tauc's line is fitted where α is 100,000 to 400,000 per cm. The index is at 1550 nm, from that spectrum alone. The index leaves out the defects' absorption, below the Tauc gap or under 0.25 eV in r²SCAN. A nearly gapless cell's index can be a fifth from the others'.", "check_against_measurements": {"summary": "Against measurements on chalcogenide films and glasses, this method's mean error, and its root-mean-square error in a change, were: density 3% low and 4% (32 cases, and 1 with no value); Young's modulus 14% low and 20% (32 cases); index 7% high and 11% (18 cases); dielectric constant κ 4% high and 24% (8 cases, and 2 with no value); Tauc gap 22% low and 29% (27 cases). Over amorphous materials of all sorts, they were 1% high and 2% for 50 bond lengths, and 1% high and 13% for 53 coordination numbers. Between like materials the Tauc gap did no better than predicting no change. There were too few cases to judge dielectric constant κ. No formation energy or thermal conductivity was compared.", "properties": {"density": {"bar": "met", "least_change_taken_as_resolved": "10%"}, "Young's modulus": {"bar": "missed, with an error in a change of 20%, against a bar of 13% and 44% for predicting no change", "least_change_taken_as_resolved": "22%"}, "refractive index": {"bar": "missed, with an error in a change of 11%, against a bar of 3.5% and 22% for predicting no change", "least_change_taken_as_resolved": "13%"}, "mean bond length": {"bar": "missed, with an error in a change of 2.7% among films, against a bar of 2% and 22% for predicting no change", "least_change_taken_as_resolved": "4%"}, "mean coordination number": {"bar": "missed, with an error in a change of 13% (15% among films), against a bar of 10% and 69% for predicting no change", "least_change_taken_as_resolved": "17%"}}, "failed": {"Tauc gap, between like materials": "an error in a change of 29%, against a bar of 9% and 24% for predicting no change"}}, "atoms_in_the_cell": {"Ge": 11, "Se": 18, "Te": 71}, "density_g_per_cm3": 5.349, "youngs_modulus_gpa": 20.107, "mean_coordination": 2.32, "mean_bond_length_angstrom": 2.681, "formation_energy_ev_per_atom": 0.047, "refractive_index": 4.382, "tauc_gap_ev": 0.581, "bulk_modulus_gpa": 15.79, "shear_modulus_gpa": 7.807, "hse06_gap_between_levels_at_gamma_ev": 0.319, "failures": ["It gave no response to a field. Its gap in r²SCAN is under 0.25 eV, which is too narrow for a finite field."], "structure_from_the_learned_potential": {"cubic_cell_side_angstrom": 15.084, "positions_angstrom": {"Ge": [[3.282, 11.367, 3.595], [4.637, 2.903, 2.301], [14.836, 14.966, 10.304], [1.666, 1.444, 0.503], [5.687, 2.304, 11.771], [3.116, 13.595, 6.505], [13.409, 11.78, 10.998], [8.679, 2.46, 13.824], [0.403, 0.994, 7.477], [7.601, 1.191, 3.2], [0.652, 13.21, 2.144]], "Se": [[1.415, 15.013, 5.637], [2.358, 14.999, 2.179], [7.375, 14.719, 4.946], [5.827, 0.953, 1.665], [13.709, 14.632, 8.22], [8.667, 0.266, 14.769], [3.245, 3.278, 0.43], [9.742, 2.241, 11.77], [1.648, 1.075, 9.498], [4.411, 13.215, 4.552], [7.685, 3.354, 4.275], [4.118, 3.563, 10.463], [6.522, 3.508, 13.637], [8.243, 13.378, 9.44], [14.96, 3.118, 6.633], [0.394, 12.917, 11.319], [4.126, 9.455, 4.77], [0.953, 11.648, 3.965]], "Te": [[12.224, 9.047, 5.337], [11.486, 13.564, 11.472], [8.254, 10.955, 8.584], [7.0, 7.827, 7.101], [10.589, 14.215, 8.89], [10.297, 12.792, 5.348], [10.994, 8.182, 13.225], [13.303, 14.041, 2.713], [11.239, 12.424, 14.649], [7.373, 8.655, 12.034], [11.158, 0.806, 5.013], [10.473, 3.037, 8.516], [1.771, 9.451, 10.669], [1.037, 11.753, 0.072], [6.58, 12.396, 2.009], [1.941, 7.702, 1.297], [13.379, 4.172, 8.958], [3.858, 11.532, 1.072], [13.568, 9.903, 12.798], [6.599, 4.672, 2.151], [12.986, 12.19, 5.261], [3.777, 7.597, 10.06], [14.359, 2.408, 0.88], [14.634, 2.677, 3.903], [9.981, 5.676, 9.239], [14.773, 7.603, 11.186], [10.066, 12.752, 2.411], [13.375, 6.602, 14.698], [10.0, 4.153, 0.213], [6.058, 5.556, 8.345], [5.281, 6.92, 3.258], [1.89, 8.736, 5.985], [5.454, 7.043, 14.226], [4.795, 12.941, 10.662], [14.282, 7.381, 7.064], [7.681, 1.846, 10.089], [5.245, 14.382, 7.88], [9.651, 9.638, 10.705], [2.145, 11.547, 7.819], [4.611, 11.275, 12.907], [14.945, 3.531, 12.357], [7.697, 5.581, 10.72], [0.665, 5.81, 9.007], [2.948, 8.272, 13.894], [1.933, 0.625, 13.09], [8.423, 7.021, 4.864], [8.912, 6.281, 13.722], [12.263, 8.671, 8.673], [13.373, 1.238, 12.004], [11.992, 3.325, 3.966], [3.285, 2.547, 4.518], [13.338, 11.191, 8.441], [11.043, 6.459, 5.575], [3.556, 4.977, 5.733], [12.718, 5.05, 11.585], [3.272, 5.556, 11.966], [4.64, 0.163, 12.99], [7.404, 10.385, 3.697], [1.343, 6.324, 4.614], [10.167, 9.965, 2.219], [7.188, 10.89, 13.794], [12.941, 14.7, 15.073], [5.654, 2.017, 7.769], [13.901, 8.483, 3.085], [0.673, 5.371, 0.517], [12.793, 10.519, 1.038], [6.471, 8.529, 1.315], [4.831, 10.983, 8.556], [12.163, 6.533, 2.118], [8.64, 1.454, 6.425], [9.879, 0.853, 1.902]]}}, "structure_relaxed_by_dft": {"cubic_cell_side_angstrom": 15.185, "positions_angstrom": {"Ge": [[3.345, 11.399, 3.535], [4.606, 2.77, 2.338], [14.896, 15.109, 10.341], [1.615, 1.372, 0.544], [5.639, 2.46, 11.915], [3.103, 13.552, 6.507], [13.449, 11.886, 11.043], [8.728, 2.512, 13.939], [0.498, 0.974, 7.505], [7.682, 1.218, 3.267], [0.684, 13.227, 2.153]], "Se": [[1.431, 15.009, 5.655], [2.359, 15.032, 2.208], [7.462, 14.921, 5.105], [5.928, 0.911, 1.693], [13.798, 14.841, 8.234], [8.801, 0.34, 14.91], [3.229, 3.173, 0.466], [9.689, 2.406, 11.832], [1.665, 1.065, 9.58], [4.497, 13.187, 4.612], [7.676, 3.383, 4.347], [4.072, 3.807, 10.686], [6.541, 3.582, 13.81], [8.296, 13.338, 9.365], [0.217, 3.178, 6.711], [0.322, 13.041, 11.357], [4.108, 9.415, 4.677], [1.02, 11.681, 3.983]], "Te": [[12.267, 9.135, 5.348], [11.561, 13.733, 11.483], [8.388, 10.927, 8.493], [6.892, 7.874, 7.063], [10.602, 14.354, 8.976], [10.474, 12.893, 5.246], [11.032, 8.162, 13.353], [13.469, 14.138, 2.758], [11.617, 12.414, 14.783], [7.397, 8.795, 12.015], [11.187, 1.049, 5.036], [10.445, 3.424, 8.595], [1.751, 9.607, 10.961], [0.847, 11.8, 0.028], [6.522, 12.436, 1.787], [1.961, 7.649, 1.505], [13.187, 4.223, 8.993], [3.821, 11.73, 0.983], [13.65, 9.944, 12.756], [6.571, 4.516, 2.125], [13.131, 12.282, 5.191], [3.852, 7.934, 10.348], [14.422, 2.318, 0.987], [14.915, 2.751, 4.094], [9.803, 6.067, 9.263], [14.971, 7.594, 11.245], [10.167, 12.752, 2.422], [13.495, 6.634, 14.856], [10.088, 4.226, 0.195], [5.865, 5.664, 8.344], [5.418, 6.863, 3.139], [1.924, 8.761, 5.999], [5.418, 6.96, 14.209], [4.798, 13.001, 10.68], [14.449, 7.334, 7.198], [7.578, 1.789, 10.247], [5.178, 14.418, 7.9], [9.675, 9.659, 10.674], [2.159, 11.514, 7.9], [4.656, 11.537, 13.071], [15.012, 3.535, 12.417], [7.528, 5.68, 10.676], [0.729, 5.811, 9.102], [3.04, 8.419, 14.234], [1.885, 0.549, 13.225], [8.394, 7.031, 4.884], [8.959, 6.316, 13.82], [12.531, 8.49, 8.951], [13.411, 1.27, 12.041], [12.265, 3.5, 4.117], [3.356, 2.594, 4.623], [13.315, 11.102, 8.543], [11.019, 6.593, 5.64], [3.681, 5.186, 5.484], [12.81, 5.083, 11.652], [3.289, 5.837, 12.268], [4.609, 0.226, 12.972], [7.29, 10.302, 3.224], [1.234, 6.371, 4.597], [10.553, 9.976, 2.11], [7.249, 10.979, 13.828], [13.112, 14.805, 15.129], [5.587, 1.943, 7.918], [14.117, 8.432, 3.319], [0.638, 5.366, 0.649], [13.204, 10.631, 1.11], [7.084, 8.227, 1.172], [4.802, 10.949, 8.664], [12.256, 6.649, 2.159], [8.6, 1.579, 6.548], [9.977, 0.884, 1.998]]}}, "run_times": ["melt and quench on a learned NEP in LAMMPS, and an anneal on PET-MAD-S 1.6, 6 runs (100 atoms): 720 to 856 s each on 4 vCPUs (AMD EPYC).", "r²SCAN+rVV10 relaxation in VASP, 6 runs (100 atoms): 771 to 2,138 s each on 16 vCPUs (AMD EPYC, Intel Xeon).", "a step, with no result, 4 runs: 117 to 9,683 s each on 16 vCPUs (AMD EPYC, Intel Xeon).", "r²SCAN+rVV10 elastic constants in VASP, 6 runs (100 atoms): 1,116 to 2,487 s each on 16 vCPUs (AMD EPYC, Intel Xeon).", "HSE06 levels in VASP, 4 runs (100 atoms): 182 to 342 s each on 16 vCPUs (AMD EPYC, Intel Xeon).", "r²SCAN optical spectrum in VASP, 4 runs (100 atoms): 565 to 1,381 s each on 16 vCPUs (AMD EPYC, Intel Xeon)."]}